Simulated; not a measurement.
{"formula": "Mo2NiB2", "space_group": "Immm", "property": "orbital make-up of the electronic states", "method": {"name": "r²SCAN, with Löwdin's projections of the states", "program": "our DFT code", "known_error": "In our tests on 61 crystals, our DFT code and VASP agreed within 0.05 eV on a centre and 1 point on a share nine times in ten, but another choice of orbitals often changes a share by 10 to 60% of itself, and typically moves a centre by 0.1 eV, or by 0.3 for an early metal's d and 0.7 for a metal's p."}, "notes": ["Our DFT code projects the states on free atoms' orbitals, made orthogonal by Löwdin's method, and our own script averages over energy, so counts and shares are approximate.", "A shell's centre is the mean energy of the middle 80% of its filled states, over all its element's atoms, and its marks are the means around their 10% and 90% points. Its count includes its share of the bonds, so a formally empty shell has one too.", "Energies are from the Fermi level, and states are counted down to −12 eV, or −17 for Mo 4d and B 2p. A shell may have gaps between its marks, so its centre is a mean and needn't be a level. Weight in a distant band can pull a mark far out, and the centre too.", "Densities of states are of both spins, and are converged to about 5%, except beside narrow peaks and in dips. Those at the Fermi level are averaged over about 0.1 eV, so beside a steep edge they take in its tail.", "The rest of the states lies in shells that aren't named, such as most elements' outer s, or in no orbital, as between the atoms. Most metals' empty p shells aren't projected on, so their neighbours' counts and shares take in part of that weight."], "structure": {"cell": {"a": 3.178, "b": 4.542, "c": 7.077}, "sites": [["Mo", "4i", 0, 0, 0.3006], ["Ni", "2b", 0, 0.5, 0.5], ["B", "4g", 0, 0.2971, 0]], "relaxed_in": "r²SCAN", "starting_structure": "a measured one from the Crystallography Open Database"}, "values": {"filled_shells": {"Mo 4d": {"electrons_per_atom": 5.1, "centre_eV": -3.52, "lower_mark_eV": -7.3, "upper_mark_eV": -0.9}, "Ni 3d": {"electrons_per_atom": 8.7, "centre_eV": -2.89, "lower_mark_eV": -5.0, "upper_mark_eV": -1.1}, "B 2p": {"electrons_per_atom": 2.6, "centre_eV": -4.85, "lower_mark_eV": -8.4, "upper_mark_eV": -2.0}}, "states_at_the_fermi_level_per_eV_per_atom": 0.35, "mean_states_per_eV_per_atom_in_ranges_from_the_fermi_level": {"−1.5 to 0 eV": 0.49, "−0.3 to 0 eV": 0.35, "0 to 0.3 eV": 0.35, "0 to 1.5 eV": 0.52}, "shares_at_the_fermi_level_percent": {"Mo 4d": 65, "Ni 3d": 23, "B 2p": 8, "the rest": 4}, "states_at_the_fermi_level_per_eV_per_atom_of_its_element": {"Mo 4d": 0.57, "Ni 3d": 0.4, "B 2p": 0.069}}, "ground_state": {"method": "r²SCAN", "program": "our DFT code", "energy_above_hull_meV_per_atom": 0, "magnetic_order": "none"}, "notes_on_the_results": {"notes": ["Within 1.5 eV of the Fermi level the density of states, per eV and atom and averaged over about 0.1 eV, is highest (0.84) at +1.40 eV. Within 1.5 eV of the Fermi level it is lowest (0.34) at −0.05 eV."]}, "run_times": {"this_property": ["Our DFT code, r²SCAN single point with density of states (5 atoms, 14×14×14 k-mesh, 25×25×25 k-mesh for the density of states): 36 s on 16 vCPUs (AMD EPYC)."]}}